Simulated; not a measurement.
{"formula": "Ta12MoO33", "space_group": "C2", "property": "refractive index and optical absorption", "method": {"name": "r²SCAN by independent particles, moved to HSE06's gap, without excitons, local fields, phonons or spin–orbit coupling", "program": "dft", "known_error": "In our tests on 54 crystals with direct gaps over 1.2 eV, it missed the refractive index measured below the gap by 3% on average, while Abbe numbers were about a quarter too high, and absorption near the edge was often only half the measured."}, "notes": ["The onsets share the error of HSE06's gap. In our tests on 25 oxides of early transition metals to which it gave 2 to 4 eV, HSE06 missed the measured gap, mostly an edge of absorption, by 0.4 eV on average, and was usually too wide.", "The remaining notes are on the crystal's structure and ground state.", "The gap in r²SCAN is typically 20 to 30% too narrow, by our tests."], "values": {"refractive_index_at_long_wavelengths": 2.07, "electronic_permittivity": 4.3, "refractive_index_at_589_nm": 2.13, "refractive_index_at_589_nm_by_polarisation": {"along b": 2.09, "at 21° from a": 2.13, "at 54° from c": 2.17}, "birefringence_at_long_wavelengths": 0.066, "birefringence_at_589_nm": 0.072, "abbe_number": 27, "onset_of_direct_absorption_at_1_per_μm_eV": 4.76, "onset_above_band_gap_eV": 1.03, "onset_of_direct_absorption_at_10_per_μm_eV": 5.14, "direct_absorption_at_589_nm_per_μm": 0, "efficiency_of_an_ideal_solar_cell_0.5_μm_thick_by_direct_absorption_percent": 0.0}, "structure": {"cell": {"a": 22.381, "b": 3.821, "c": 17.799, "beta": 123.43}, "sites": [["Ta", "4c", 0.035, 0.0015, 0.2862], ["Ta", "4c", 0.0831, 0, 0.6192], ["Ta", "4c", 0.1305, 0.504, 0.2322], ["Ta", "4c", 0.1337, 0.9953, 0.955], ["Ta", "4c", 0.2016, 0.0007, 0.5263], ["Ta", "4c", 0.2474, 0.4982, 0.1372], ["Mo", "2a", 0, 0.2481, 0], ["O", "2b", 0, -0.0002, 0.5], ["O", "4c", 0.0241, 0.0008, 0.6738], ["O", "4c", 0.0337, 0.5005, 0.0982], ["O", "4c", 0.049, -0.0001, 0.8442], ["O", "4c", 0.0504, 0.5015, 0.2696], ["O", "4c", 0.0719, 0.999, 0.0135], ["O", "4c", 0.0898, 0.5, 0.6311], ["O", "4c", 0.1058, 0.002, 0.2307], ["O", "4c", 0.1225, 0.0011, 0.4029], ["O", "4c", 0.1472, 0.0004, 0.5739], ["O", "4c", 0.1492, 0.4976, 0.9905], ["O", "4c", 0.1751, -0.0009, 0.7498], ["O", "4c", 0.1786, 0.4992, 0.1748], ["O", "4c", 0.1969, -0.0015, 0.9183], ["O", "4c", 0.2074, 0.501, 0.3491], ["O", "4c", 0.2218, 0.5008, 0.5189], ["O", "4c", 0.2233, -0.0019, 0.1013]], "relaxed_in": "r²SCAN", "starting_structure": "a calculated one from the Materials Project"}, "ground_state": {"method": "r²SCAN", "program": "dft", "energy_above_hull_meV_per_atom": 0, "magnetic_order": "none"}, "notes_on_the_results": {"notes": ["Every transition is moved up by 0.97 eV, which makes the least direct gap 4.11 eV, as in HSE06. The band gap in HSE06 is 3.73 eV, and without phonons nothing is absorbed between the two.", "The transition across r²SCAN's least direct gap, at Γ, is forbidden or nearly so: its Kane energy 2|p|²/m is under 0.01 eV. The first transition at that point whose mean Kane energy is 1 eV or more lies 0.93 eV higher.", "Direct absorption that is under 1 per μm, but can still matter in a thick piece, begins at the least direct gap of 4.11 eV.", "Some polarisation reaches 1 per μm at 4.62 eV, and at 4.83 eV all of them do, a spread of 0.21 eV. The first polarisation lies nearly perpendicular to the ab plane and the last along b, 90° apart. In between, the strongest absorption falls back to 1.0 per μm, at 4.68 eV.", "Up to 11 eV, the mean ε₂, smoothed, has peaks of 6.5 at 5.8 eV and 6.5 at 7.0 eV."]}, "run_times": {"this_property": ["HSE06 single point with band energies (46 atoms, 24 k-points, bands at 4 k-points): 2.1 min on 32 vCPUs (AMD EPYC).", "r²SCAN single point with independent-particle optics, 2 runs (46 atoms, 40 k-points): 62 s (1 k-point for the optics, 137 empty bands) and 38 min (201 empty bands) on 16 vCPUs (AMD EPYC).", "Together these used 12 vCPU-hours."]}}